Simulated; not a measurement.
{"formula": "FrClF3", "space_group": "I4/mmm", "property": "spin–orbit splittings at the band edges", "method": {"name": "r²SCAN with spin–orbit coupling", "program": "dft", "known_error": "In our tests on 11 semiconductors with no atom heavier than tellurium, r²SCAN's split-off energies were typically 5% under the measured ones (in Carrier and Wei, arXiv:cond-mat/0403409), while its gaps are usually too narrow, and its spin splittings have had only one test against measurement (Sakano et al., arXiv:1205.3005)."}, "notes": ["The bands, and so the gap, were made self-consistent with spin–orbit coupling, with no atom moved.", "The crystal has an inversion, which with time reversal keeps every level twofold, so no band's spins are split.", "Coordinates of k are in the reciprocal axes of the conventional cell.", "The remaining notes are on the crystal's structure and ground state.", "Nearly all the compounds of Fr from which the hull is built are copies of like elements' compounds, so a missing competing phase is likelier than usual.", "The gap of a halide in r²SCAN is typically 25 to 35% too narrow, by our tests."], "values": {"r²SCAN_gap_without_the_coupling_eV": 3.44, "r²SCAN_gap_with_the_coupling_eV": 3.42, "valence_top_at": "near k = (0.5, 0, 0.46)", "conduction_bottom_at": "near k = (0.26, 0.26, 0.01)", "valence_spin_splitting_meV": 0, "valence_spin_splitting_coefficient_α_eV_Å": 0, "conduction_spin_splitting_meV": 0, "conduction_spin_splitting_coefficient_α_eV_Å": 0}, "structure": {"cell": {"a": 6.724, "c": 9.473}, "sites": [["Fr", "4d", 0, 0.5, 0.25], ["Cl", "2a", 0, 0, 0], ["Cl", "2b", 0, 0, 0.5], ["F", "4e", 0, 0, 0.1978], ["F", "8h", 0.3086, 0.3086, 0]], "relaxed_in": "r²SCAN", "starting_structure": "a guess, made by putting other elements into another crystal's structure, with its cell estimated from like compounds, by learned potentials and a fit to DFT's volumes"}, "ground_state": {"method": "r²SCAN", "program": "dft", "energy_above_hull_meV_per_atom": 4, "magnetic_order": "none"}, "notes_on_the_results": {"notes": ["Without the coupling, neither edge is a threefold level that lies clear of the other bands, so no split-off energy is given."]}, "run_times": {"this_property": ["r²SCAN+SOC single point with band energies (10 atoms, 75 k-points, with a search for the band edges over many further k-points): 1.8 min on 16 vCPUs (Intel Xeon)."]}}